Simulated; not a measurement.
{"formula": "K3CeU3S8", "space_group": "R-3m", "property": "plasma frequency and Fermi velocity", "method": {"name": "r²SCAN+rVV10", "program": "The DFT code and BoltzTraP2 26.3.1", "known_error": "In our tests on 28 metals, its plasma frequencies missed the measured ones by 13% in the median and were mostly too high, most of all in the magnets Fe and FeSn, at 1.7 and 2.6 times the measured."}, "notes": ["BoltzTraP2 interpolated the bands from 366 irreducible k-points. The sums over the Fermi surface are at 300 K, without spin–orbit coupling, averaged over magnetic domains. The plasma frequency is Drude's, unscreened. All electrons are taken to have one mean free path λ, which isn't calculated. Correlations that make electrons heavier are left out.", "In reality an actinide's 5f bands are much changed by spin–orbit coupling and by correlation, which are left out, so these figures are only a rough guide wherever those bands reach the Fermi level.", "These are the figures of the magnetic order that is given, and can change much with that order.", "Where Ce's 4f states lie at the Fermi level, their correlation can make the real velocity and plasma frequency far lower.", "The remaining notes are on the crystal's structure and ground state.", "r²SCAN leaves the 4f electron of trivalent Ce at the Fermi level, which can make an insulator a metal. A partly filled 4f shell has several states in r²SCAN, and a calculation can end in one that is up to 0.1 eV per atom above the lowest.", "A partly filled 5f shell has several states in r²SCAN, and a calculation can end in one that is up to 0.1 eV per atom above the lowest, with another gap and another ranking of the magnetic orders.", "The ground state's moments on uranium are the spins alone, without the orbital moments that spin–orbit coupling brings. The real moments on uranium, and their order, may be quite different, or they may vanish.", "r²SCAN puts the filled 5f levels of uranium too high and the empty ones too low, which can close a gap, and then makes its magnetic order unreliable.", "r²SCAN+rVV10 can give a metal moments that are too large, or that the real one lacks, and can choose the wrong order."], "caution": "Some of these results are doubtful; see the notes after them.", "values": {"plasma_frequency_eV": 0.82, "rms_fermi_velocity_1e5_m_per_s": 1.6, "resistivity_times_mean_free_path_1e-16_ohm_m2": 120, "lowest_plasma_frequency_eV": 0.05, "highest_plasma_frequency_eV": 1.01, "resistivity_times_mean_free_path_along_best_axis_1e-16_ohm_m2": 80.4, "resistivity_times_mean_free_path_along_worst_axis_1e-16_ohm_m2": null, "spin_polarisation_of_current_percent": 100}, "structure": {"cell": {"a": 8.232, "c": 21.885}, "sites": [["K", "9d", 0.5, 0, 0.5], ["Ce", "3a", 0, 0, 0], ["U", "9e", 0.5, 0, 0], ["S", "6c", 0, 0, 0.2648], ["S", "18h", 0.1634, 0.8366, 0.5988]], "relaxed_in": "r²SCAN+rVV10", "starting_structure": "a calculated one from the Alexandria database"}, "ground_state": {"method": "r²SCAN+rVV10", "program": "dft", "energy_above_hull_meV_per_atom": 35, "magnetic_order": "ferromagnetic", "kind_of_order_is_decided_in_this_method": false}, "notes_on_the_results": {"notes": ["The plasma frequency is 1.01 eV in the ab plane and 0.05 along c, with a root mean square of 0.82.", "The resistivity times λ is 80.4 × 10⁻¹⁶ Ω m² in the ab plane and 27000 along c, with a harmonic mean of 120. A product of over 999 isn't given as a value, since it is only rough, and the k-mesh's noise can make it far too low.", "The mean plasma frequency is 0.82 eV for the majority spin and 0.00 eV for the minority spin, which add in squares. In these sums the two spins have 0.29 and 0.00 states per eV and atom. With one relaxation time, the current's spin polarisation is 100%, in favour of the majority spin.", "A plasma frequency under 0.2 eV may be mostly the k-mesh's noise.", "The remaining notes are on the crystal's structure and ground state.", "The magnetic order is undecided, since an order that lay near or below parallel spins in rougher runs has no final run on this structure.", "A distortion to a lower symmetry strains the crystal by up to 0.2%, which is averaged out in the structure that is given."]}, "run_times": {"this_property": ["r²SCAN+rVV10 single point with band energies, 11 runs (15 atoms, 6×6×6 k-mesh, spin-polarised): from 12 min (bands at 56 k-points) to 32 min (bands at 150 k-points) on 16 vCPUs, summing to 3.7 h.", "BoltzTraP2, band interpolation and Boltzmann transport, 3 runs (15 atoms, 10 bands): from 2 s (56 irreducible k-points) to 3 s (366 irreducible k-points) on 4 vCPUs (Intel Xeon), summing to 7 s.", "Together these used 59 vCPU-hours."]}}